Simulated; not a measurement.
{"formula": "MnPtGa", "space_group": "P6_3/mmc", "property": "magnetocrystalline anisotropy and orbital moments", "method": {"name": "r²SCAN with spin–orbit coupling, in the projected form, by second variation, summed by tetrahedra", "program": "dft", "known_error": "On 20 ferromagnetic metals in our tests, given their measured structures and orders, it had the measured easy direction for 16 and the anisotropy constant within a factor of two for 10, but another order can reverse its sign. r²SCAN has no unique form for spins that can tilt. On 60 random magnets with small cells, in the DFT code but with smearing, older PAW data and coarser k-meshes, the spin–orbit part in its multicollinear form, which we trust less, differed from the projected form's by a median of 21%, and had the other sign for 6. In the projected form, second variation came within 10% of self-consistent runs for 56 of the 58 of those that had both."}, "notes": ["The anisotropy field is 2K/M, the magnetic hardness is √(K/μ₀M²), and the bound on the energy product is for a coercivity as large as that field.", "With so heavy an element, second variation can be a third off a self-consistent result.", "The anisotropy is for 0 K, and includes the dipolar energy. We haven't tested the orbital moments against measurements.", "The remaining notes are on the crystal's structure and ground state.", "r²SCAN can give a metal moments that are too large, or that the real one lacks, and can choose the wrong order.", "r²SCAN's large moments on Mn made several metals' volumes over 5% too large in our tests."], "structure": {"cell": {"a": 4.323, "c": 5.589}, "sites": [["Mn", "2a", 0, 0, 0], ["Pt", "2c", "1/3", "2/3", 0.25], ["Ga", "2d", "1/3", "2/3", 0.75]], "relaxed_in": "r²SCAN", "starting_structure": "a measured one from the Crystallography Open Database"}, "values": {"anisotropy_constant_MJ_per_m3": 2.48, "anisotropy_energy_meV_per_magnetic_atom": 0.7, "easy_axis": "c", "direction_is_clear_of_the_k_point_error": true, "anisotropy_field_T": 6.0, "magnetic_hardness_parameter": 1.69, "bound_on_the_energy_product_kJ_per_m3": 217, "spin_magnetisation_T": 1.05, "orbital_moments_μB": {"spins along c": {"Mn": 0.026, "Pt": 0.029, "Ga": -0.002}, "spins along a": {"Mn": 0.006, "Pt": 0.028, "Ga": -0.002}}}, "measured": ["Measured: saturation moment per atom 0.8767 μB (Ni2In type, powder, 4 K, VSM magnetometry).", "Measured: saturation moment per atom 1.1 μB (single crystal, 2 K, SQUID-VSM magnetometry)."], "ground_state": {"method": "r²SCAN", "program": "dft", "energy_above_hull_meV_per_atom": 0, "magnetic_order": "ferromagnetic"}, "notes_on_the_results": {"notes": ["Spin–orbit coupling is added to the collinear state by second variation. In r²SCAN the spin moments within atomic spheres are Mn 4.04, Pt 0.12, Ga −0.07 μB.", "The easy axis is c. Spins at right angles to it, along a, cost 0.70 meV per magnetic atom more, so K = 2.48 MJ/m³, to within about 0.18 from the k-points and how they are summed.", "In meV per magnetic atom, the energy along a less that along c is made of +0.59 from spin–orbit coupling in second variation with smearing, +0.03 from removing the smearing and +0.08 from the dipolar fields between the atoms (without a sample's shape). Half the change in each element's spin–orbit energy is Mn +0.09, Pt +0.39, Ga −0.02. That splits what two elements cause together equally between them, and would add up to the first part if second order were exact.", "Orbital moments are means over a site's atoms, projected on orthogonalised (Löwdin) atomic orbitals, in second variation, and positive where parallel to the atom's spin.", "The dipolar part is summed over the spin density of the run without spin–orbit coupling. It leaves out each atom's field on itself, taking an atom to be all the points that lie nearest to it.", "In its projected form, r²SCAN sees the spin density only along the direction that is being tested, so a tilt of the spins away from that direction has no exchange field.", "The finest k-mesh has 15,309 points. The directions' energies are summed on it by tetrahedra, which have no smearing but converge more slowly with the k-mesh. The density, the spin and orbital moments and the elements' shares have a Gaussian smearing of 0.1 eV. The PAW data and the cutoff, of 627 eV, are the defaults of the DFT code."]}, "run_times": {"this_property": ["r²SCAN single point (6 atoms, 567 k-points, spin-polarised): 14 s on 4 vCPUs (Intel Xeon).", "NumPy and SciPy, dipolar sum over the spin density: 4 s on 4 vCPUs (Intel Xeon).", "r²SCAN single point with force-theorem magnetic anisotropy, continued from the converged state, 2 runs (6 atoms, 567 k-points, spin-polarised): 1.9 min (4,536-point k-mesh for the non-self-consistent bands) and 2.9 min (15,309-point k-mesh for the non-self-consistent bands) on 4 vCPUs (Intel Xeon).", "Together these used 21 vCPU-minutes."]}}